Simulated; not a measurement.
{"formula": "AgMg5Se6", "space_group": "C2/m", "property": "optical response and colour of a metal", "method": {"name": "r²SCAN", "program": "dft", "known_error": "In our tests on 21 metals, its reflectance near 633 nm missed the measured one by 4 percentage points in the median, but by 19 to 28 in copper, TiN and AuAl₂, and in an earlier test by 38 in VN."}, "notes": ["The spectrum is that of independent particles, without local fields or spin–orbit coupling. The free electrons' damping isn't calculated, but taken as 0.1 eV. The transitions between bands are smeared by 0.1 eV, and their lifetimes, which would smooth peaks and dips, are left out.", "A reflectance is a flat surface's at normal incidence, and the colour is that of its mirror reflection in daylight. They and ε are means over polarisations. The film is free-standing and has that mean ε, and the sunlight is AM1.5G. The sphere is far smaller than the wavelength, and a value for a range is a mean over photon energy. The dip is the lowest clear local minimum from 390 to 750 nm, and its place is only rough.", "The lowest plasmon is taken as the first energy at which ε₁ rises through zero with an ε₂ under 2, or under 5 if that zero is sharp. The strongest peak of energy loss can lie far higher. Over 8 eV ε₁ often grazes zero, so the plasmon can be many eV wide, and another zero could have counted. Its energy hasn't been tested against measurement."], "structure": {"cell": {"a": 6.776, "b": 11.605, "c": 6.776, "beta": 110.94}, "sites": [["Ag", "2a", 0, 0, 0], ["Mg", "2d", 0, 0.5, 0.5], ["Mg", "4g", 0, 0.3344, 0], ["Mg", "4h", 0, 0.1604, 0.5], ["Se", "4i", 0.2644, 0, 0.7408], ["Se", "8j", 0.2458, 0.1685, 0.2501]], "relaxed_in": "r²SCAN", "starting_structure": "a calculated one from the Alexandria database"}, "values": {"unscreened_plasma_energy_of_free_electrons_eV": 1.68, "least_unscreened_plasma_energy_over_polarisations_eV": 1.11, "polarisation_of_plasmon_and_onset": "in the direction in which the crystal conducts best", "lowest_plasmon_eV": 16.94, "interband_onset_eV": null, "reflectance_percent": {"450 nm": 17, "550 nm": 13, "633 nm": 11, "650 nm": 11}, "permittivity_at_633_nm": {"ε1": 3.6, "ε2": 0.91}, "dip_in_reflectance": {"wavelength_nm": 650, "reflectance_percent": 11}, "interband_ε2": {"0.5 eV": 13, "0.75 eV": 4.9, "1 eV": 5.4, "1.25 eV": 5.1, "1.5 eV": 2.3, "2 eV": 0.8, "3 eV": 0.16, "5 eV": 8.7}, "colour_CIELAB": {"L*": 43, "a*": -1, "b*": -9, "C*": 9}, "sunlight_absorbed_by_an_opaque_piece_percent": 78, "daylight_through_a_10_nm_film_percent": 90, "width_of_hyperbolic_range_eV": 0.13, "absorption_of_a_small_sphere_in_water_um2_per_um3": {"400 to 700 nm": 2.4, "700 to 1350 nm": 11}, "mean_interband_ε2_from_800_to_2500_nm": 5.2}, "ground_state": {"method": "r²SCAN", "program": "dft", "energy_above_hull_meV_per_atom": 67, "magnetic_order": "none"}, "notes_on_the_results": {"notes": ["The free electrons' plasma energy is 1.68 eV (2.2 at 49° from c, 1.6 along b and 1.1 at 28° from a). The plasmon is given for light polarised in the direction in which the crystal conducts best. That polarisation's ε₁ first rises through zero at 1.01 eV, but with an ε₂ of 6.7 that is too damped to count as a plasmon. The lowest zero that is sharp, or has little loss, is the plasmon at 16.94 eV.", "Up to 8 eV, the mean ε₂ of the transitions between bands has local peaks of 7.0 at 1.1 eV, 13 at 5.6 eV and 9.3 at 7.4 eV. For light polarised in the direction in which the crystal conducts best, the ε₂ of the transitions between bands is already over 1 at 0.3 eV, the lowest energy that is looked at, so no onset is given. But it falls under 1 higher up. Counting only energies below 5 eV, it stays there longest from 2.04 eV, and that stretch ends at 3.78 eV. A clear window, in which it stays under 1 just above the plasmon, is looked for only where the plasmon lies under 5 eV.", "At 633 nm, depending on the polarisation, the reflectance runs from 7 to 16%, a contrast of 9 points.", "Between 0.5 and 5 eV, a small sphere of it in water absorbs with its most prominent peak at 1.36 eV, where its cross-section for each volume is 17 μm² per μm³ and ε is −1.9 + 4.0i for the polarisation that absorbs most. The sphere's plasmon needs ε₁ near −3.5 and a small ε₂.", "From 0.60 eV to 0.73 eV the crystal is hyperbolic: ε₁ is negative for one polarisation and positive for another, and in both larger in size than ε₂. The loss matters least at 0.64 eV, where ε is −14 + 8.2i at 55° from c and 4.3 + 3.9i at 34° from a. Its lower end is set by the positive ε₁, and just beyond it ε is 3.4 + 3.5i at 34° from a. Its upper end is set by the negative ε₁, and just beyond it ε is −6.8 + 7.0i at 49° from c.", "The remaining notes are on the crystal's structure and ground state.", "The ground state's Fermi level lies about 0.6 eV below a gap of about 1.6 eV, with 1 hole between them for every 12 atoms."]}, "run_times": {"this_property": ["r²SCAN single point with independent-particle optics (12 atoms, 256 k-points, 128-point k-mesh for the optics, 155 bands, k·p interpolation between the k-points): 32 s on 16 vCPUs (AMD EPYC)."]}}